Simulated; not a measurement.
{"formula": "Ca2AgScSe4", "space_group": "P2/m", "property": "orbital make-up of the electronic states", "method": {"name": "r²SCAN, with Löwdin's projections of the states", "program": "our DFT code", "known_error": "In our tests on 61 crystals, our DFT code and VASP agreed within 0.05 eV on a centre and 1 point on a share nine times in ten, but another choice of orbitals often changes a share by 10 to 60% of itself, and typically moves a centre by 0.1 eV, or by 0.3 for an early metal's d and 0.7 for a metal's p."}, "notes": ["Our DFT code projects the states on free atoms' orbitals, made orthogonal by Löwdin's method, and our own script averages over energy, so counts and shares are approximate.", "A shell's centre is the mean energy of the middle 80% of its filled states, over all its element's atoms, and its marks are the means around their 10% and 90% points. Its count includes its share of the bonds, so a formally empty shell has one too.", "Energies are from the valence-band top, and states are counted down to −12 eV, or −17 for Sc 3d and Se 4p. A shell may have gaps between its marks, so its centre is a mean and needn't be a level. Weight in a distant band can pull a mark far out, and the centre too.", "The shares of the highest filled and the lowest empty state are means over any states that are degenerate with them. Those within 0.3 eV can differ, since a flatter band nearby can outweigh that state.", "The rest of the states lies in shells that aren't named, such as most elements' outer s, or in no orbital, as between the atoms. Most metals' empty p shells aren't projected on, so their neighbours' counts and shares take in part of that weight.", "The empty d shell of Ca is projected on for the shares, and not for the counts.", "The d shells of Ca and Sc are wide enough to take in part of the neighbours' states, so their weight in the filled states can be too high.", "These states are calculated without spin–orbit coupling, which would split Se 4p.", "The remaining notes are on the crystal's structure and ground state.", "r²SCAN puts Cu's and Ag's filled d levels too high, so such a compound's gap is typically 0.6 to 1.1 eV too narrow, and can close."], "values": {"filled_shells": {"Ag 4d": {"electrons_per_atom": 9.9, "centre_eV": -3.1, "lower_mark_eV": -4.0, "upper_mark_eV": -1.3}, "Sc 3d": {"electrons_per_atom": 1.6, "centre_eV": null, "lower_mark_eV": null, "upper_mark_eV": -1.4}, "Se 4p": {"electrons_per_atom": 5.1, "centre_eV": -2.7, "lower_mark_eV": -4.2, "upper_mark_eV": -0.9}}, "shares_within_0.3_eV_of_the_valence_band_top_percent": {"Se 4p": 69, "Ag 4d": 21, "Ca 3d": 4, "Sc 3d": 3, "the rest": 2}, "shares_within_0.3_eV_of_the_conduction_band_bottom_percent": {"Sc 3d": 73, "Ca 3d": 18, "Se 4p": 4, "the rest": 5}, "shares_of_the_highest_filled_state_percent": {"Se 4p": 76, "Ag 4d": 19, "Ca 3d": 3, "the rest": 1}, "shares_of_the_lowest_empty_state_percent": {"Sc 3d": 70, "Ca 3d": 23, "Se 4p": 1, "Ag 4d": 1, "the rest": 4}}, "structure": {"cell": {"a": 6.965, "b": 4.08, "c": 7.133, "beta": 109.6}, "sites": [["Ag", "1a", 0, 0, 0], ["Ca", "1e", 0.5, 0.5, 0], ["Ca", "1g", 0.5, 0, 0.5], ["Sc", "1f", 0, 0.5, 0.5], ["Se", "2m", 0.2345, 0, 0.7326], ["Se", "2n", 0.2332, 0.5, 0.2587]], "relaxed_in": "r²SCAN", "starting_structure": "a calculated one from the Alexandria database"}, "ground_state": {"method": "r²SCAN", "program": "our DFT code", "energy_above_hull_meV_per_atom": 75, "magnetic_order": "none"}, "notes_on_the_results": {"notes": ["Part of Sc 3d lies far down, among the s bands, which pull its lower mark down to −8.4 eV, and can pull its centre too, which comes out at −3.00 eV, so neither is given as a value."]}, "run_times": {"this_property": ["Our DFT code, r²SCAN single point with density of states, 2 runs (8 atoms, 175 k-points, 1,134-point k-mesh for the density of states): 22 to 25 s each on 16 vCPUs (AMD EPYC).", "Of these, the runs added for the analysis of the shells (methods run: r²SCAN) used 6.7 vCPU-minutes.", "Of these, the runs added for the analysis of the band edges (methods run: r²SCAN) used 5.9 vCPU-minutes.", "A calculation may also rest on runs that weren't added for it."]}}